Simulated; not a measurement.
{"formula": "ScPdZn", "space_group": "Cmcm", "property": "plasma frequency and Fermi velocity", "method": {"name": "r²SCAN", "program": "The DFT code and BoltzTraP2 26.3.1", "known_error": "In our tests on 28 metals, its plasma frequencies missed the measured ones by 13% in the median and were mostly too high, most of all in the magnets Fe and FeSn, at 1.7 and 2.6 times the measured."}, "notes": ["BoltzTraP2 interpolated the bands from 2282 irreducible k-points. The sums over the Fermi surface are at 300 K, without spin–orbit coupling. The plasma frequency is Drude's, unscreened. All electrons are taken to have one mean free path λ, which isn't calculated. Correlations that make electrons heavier are left out."], "caution": "The crystal's structure or ground state is in some doubt; see the notes after the results.", "values": {"plasma_frequency_eV": 4.85, "rms_fermi_velocity_1e5_m_per_s": 5.39, "resistivity_times_mean_free_path_1e-16_ohm_m2": 12.5, "lowest_plasma_frequency_eV": 4.3, "highest_plasma_frequency_eV": 5.71, "resistivity_times_mean_free_path_along_best_axis_1e-16_ohm_m2": 10.4, "resistivity_times_mean_free_path_along_worst_axis_1e-16_ohm_m2": 14.0}, "structure": {"cell": {"a": 4.268, "b": 9.131, "c": 5.252}, "sites": [["Sc", "4c", 0, 0.2929, 0.25], ["Pd", "4c", 0, 0.5961, 0.25], ["Zn", "4a", 0, 0, 0]], "relaxed_in": "r²SCAN", "starting_structure": "a calculated one from the Materials Project"}, "ground_state": {"method": "r²SCAN", "program": "dft", "energy_above_hull_meV_per_atom": 0, "magnetic_order": "none"}, "notes_on_the_results": {"notes": ["The plasma frequency is 5.71 eV along a, 4.43 along c and 4.30 along b, with a root mean square of 4.85.", "The resistivity times λ is 10.4 × 10⁻¹⁶ Ω m² along a, 13.8 along b and 14.0 along c, with a harmonic mean of 12.5.", "The remaining notes are on the crystal's structure and ground state.", "Learned potentials relaxed some other structures of this formula and put them higher, and DFT didn't calculate them, so one may still be lower."]}, "run_times": {"this_property": ["r²SCAN single point with band energies (6 atoms, 480 k-points, bands at 136 k-points): 11 s on 4 vCPUs (AMD EPYC).", "r²SCAN single point with band energies, 7 runs (6 atoms, 480 k-points): from 6 s (bands at 320 k-points) to 21 s (bands at 1,141 k-points) on 16 vCPUs, summing to 79 s.", "BoltzTraP2, band interpolation and Boltzmann transport, 4 runs (6 atoms, 5 bands): from 7 s (136 irreducible k-points) to 27 s (2,282 irreducible k-points) on 4 vCPUs (Intel Xeon), summing to 51 s.", "Together these used 25 vCPU-minutes."]}}